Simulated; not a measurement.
{"material": "amorphous Si₃₈B₃₄Al₂₈ oxide", "family": "silicate glasses and oxynitrides", "design": {"base": "Si", "second": "Al", "second_percent": 28, "third": "B", "third_percent": 34, "fourth": null, "fourth_percent": 0, "nitrogen": 0}, "nominal_atomic_percent": {"Al": 10.41, "B": 12.64, "O": 62.83, "Si": 14.13}, "method": "One cell of this glass, which learned potentials quenched from the melt and DFT then relaxed. One cell's values scatter about the glass's. Springs kept the hot anions from pairing. So fast a quench leaves more disorder than a real glass has, and the composition may really crystallise or unmix. VASP then calculated the cells in r²SCAN+rVV10 at one k-point, without spin. A learned potential proposes how the ions follow a strain or a field, and directions in which it slides are pinned. That can leave one cell's modulus a fifth too high. The moduli are Voigt's averages, an upper bound. Neighbours are counted within 1.32 times the cation's usual distance to its three nearest anions, and their means are over the cations. The mean bond length averages each kind of bond's median. The formation energy is from the elements' crystals and molecules, with no correction. The electrons' responses are plain r²SCAN's. The spectrum is of independent electrons on a finer mesh, with the empty bands raised by HSE06's shift. Tauc's line is fitted where α is 30,000 to 200,000 per cm, and no gap is given where it ends well below the cells' lowest transitions. The index is at 633 nm, from ε∞ in a finite field, with that spectrum's dispersion.", "check_against_measurements": {"summary": "Against measurements on dense films and bulk glasses of oxides and oxynitrides, this method's mean error, and its root-mean-square error in a change, were: density 1% low and 5% (45 cases); Young's modulus 18% low and 21% (29 cases); index 1% high and 3% (34 cases); dielectric constant κ 3% low and 37% (76 cases); Tauc gap 13% low and 23% (31 cases, and 1 with no value). Over amorphous materials of all sorts, they were 1% high and 2% for 50 bond lengths, and 1% high and 13% for 53 coordination numbers. No formation energy or thermal conductivity was compared.", "properties": {"density": {"bar": "met", "least_change_taken_as_resolved": "12%"}, "Young's modulus": {"bar": "missed, with an error in a change of 21% (23% among films), against a bar of 11% and 64% for predicting no change", "least_change_taken_as_resolved": "26%"}, "refractive index": {"bar": "missed, with an error in a change of 4.1% among films, against a bar of 3.5% and 19% for predicting no change", "least_change_taken_as_resolved": "7%"}, "dielectric constant κ": {"bar": "missed, with an error in a change of 37% (45% among films), against a bar of 15% and 90% for predicting no change", "least_change_taken_as_resolved": "57%"}, "Tauc gap": {"bar": "missed, with an error in a change of 23%, against a bar of 9% and 39% for predicting no change", "least_change_taken_as_resolved": "26%"}, "mean bond length": {"bar": "missed, with an error in a change of 2.7% among films, against a bar of 2% and 22% for predicting no change", "least_change_taken_as_resolved": "4%"}, "mean coordination number": {"bar": "missed, with an error in a change of 13% (15% among films), against a bar of 10% and 69% for predicting no change", "least_change_taken_as_resolved": "17%"}}}, "atoms_in_the_cell": {"Al": 10, "B": 12, "O": 61, "Si": 14}, "density_g_per_cm3": 2.048, "youngs_modulus_gpa": 47.042, "mean_coordination": 3.778, "mean_bond_length_angstrom": 1.596, "formation_energy_ev_per_atom": -2.832, "static_dielectric_constant": 3.938, "refractive_index": 1.454, "tauc_gap_ev": 6.89, "bulk_modulus_gpa": 27.251, "shear_modulus_gpa": 19.402, "electronic_dielectric_constant": 2.092, "hse06_gap_between_levels_at_gamma_ev": 6.416, "failures": [], "structure_from_the_learned_potential": {"cubic_cell_side_angstrom": 11.311, "positions_angstrom": {"Al": [[1.055, 4.565, 8.837], [11.227, 5.173, 0.725], [3.462, 3.824, 4.38], [8.488, 10.346, 10.587], [9.174, 4.197, 4.942], [7.148, 7.798, 4.283], [8.135, 3.19, 9.85], [4.588, 6.737, 10.622], [8.881, 2.956, 1.708], [10.059, 1.724, 5.731]], "B": [[0.38, 9.488, 3.719], [2.513, 1.72, 2.741], [8.693, 1.207, 8.286], [3.013, 4.608, 10.532], [2.974, 10.859, 10.134], [10.777, 3.23, 10.765], [9.325, 10.062, 8.244], [0.626, 0.585, 3.873], [9.357, 0.37, 0.99], [2.485, 8.811, 11.052], [7.068, 1.44, 0.214], [4.861, 1.263, 3.835]], "O": [[10.001, 6.608, 8.46], [2.953, 3.287, 10.733], [8.661, 6.995, 10.713], [6.18, 6.636, 5.168], [7.395, 2.604, 2.623], [5.216, 10.031, 1.145], [7.995, 0.436, 0.437], [9.188, 9.037, 9.222], [0.461, 5.384, 7.134], [10.204, 3.715, 0.754], [4.694, 4.381, 5.412], [10.518, 9.476, 4.411], [2.665, 1.68, 1.415], [3.618, 4.403, 2.77], [3.524, 9.322, 3.003], [10.33, 6.355, 1.603], [6.538, 4.916, 7.205], [5.023, 0.053, 3.341], [10.717, 7.688, 6.206], [9.721, 1.35, 1.795], [9.818, 2.89, 9.826], [11.112, 0.71, 4.91], [9.523, 1.396, 7.286], [2.51, 5.264, 9.483], [9.849, 10.553, 0.413], [0.53, 2.295, 11.012], [1.203, 3.188, 7.746], [9.369, 4.426, 3.183], [3.647, 1.99, 3.668], [5.828, 1.884, 4.599], [10.75, 3.39, 5.647], [1.084, 8.358, 3.419], [8.247, 6.906, 3.244], [7.435, 7.131, 8.399], [7.346, 4.911, 9.824], [5.062, 6.116, 9.07], [1.473, 4.991, 1.371], [1.346, 1.667, 3.403], [8.623, 2.35, 4.907], [8.232, 8.578, 5.421], [7.665, 1.954, 8.728], [5.834, 1.009, 11.229], [0.079, 4.634, 10.298], [3.729, 5.373, 0.216], [0.908, 10.684, 3.303], [6.115, 6.749, 0.142], [6.156, 8.949, 3.424], [9.296, 5.491, 6.087], [9.732, 9.952, 6.996], [7.996, 5.196, 1.207], [7.208, 4.215, 4.797], [4.314, 10.598, 10.015], [3.07, 6.89, 2.344], [2.545, 0.825, 10.233], [6.83, 9.887, 10.394], [7.591, 2.713, 0.162], [3.488, 8.002, 10.722], [2.08, 9.839, 10.217], [1.847, 8.759, 0.955], [8.896, 11.205, 8.929], [1.961, 3.976, 5.222]], "Si": [[7.473, 5.996, 11.231], [10.39, 6.295, 6.908], [6.5, 5.796, 8.527], [9.748, 8.896, 5.689], [7.176, 2.656, 4.174], [9.023, 5.855, 2.378], [5.04, 9.834, 2.741], [2.949, 5.406, 1.757], [8.817, 7.422, 9.171], [0.856, 3.878, 6.337], [2.083, 2.005, 11.201], [5.569, 10.673, 11.015], [2.379, 8.348, 2.423], [6.067, 5.136, 5.635]]}}, "structure_relaxed_by_dft": {"cubic_cell_side_angstrom": 11.277, "positions_angstrom": {"Al": [[1.057, 4.589, 8.798], [11.208, 5.146, 0.736], [3.464, 3.774, 4.357], [8.496, 10.315, 10.561], [9.147, 4.167, 4.938], [7.103, 7.751, 4.278], [8.086, 3.212, 9.825], [4.57, 6.748, 10.61], [8.884, 2.94, 1.733], [10.036, 1.711, 5.726]], "B": [[0.336, 9.458, 3.696], [2.492, 1.697, 2.69], [8.654, 1.234, 8.275], [3.016, 4.613, 10.494], [2.99, 10.847, 10.087], [10.747, 3.24, 10.703], [9.29, 10.056, 8.209], [0.601, 0.588, 3.831], [9.377, 0.354, 1.013], [2.458, 8.799, 11.057], [7.067, 1.427, 0.224], [4.849, 1.232, 3.808]], "O": [[9.983, 6.587, 8.44], [2.967, 3.295, 10.704], [8.634, 6.999, 10.691], [6.145, 6.592, 5.168], [7.374, 2.58, 2.613], [5.165, 9.968, 1.117], [8.006, 0.428, 0.45], [9.176, 9.022, 9.18], [0.466, 5.386, 7.091], [10.182, 3.692, 0.747], [4.679, 4.322, 5.409], [10.426, 9.461, 4.366], [2.652, 1.629, 1.366], [3.654, 4.358, 2.753], [3.484, 9.3, 2.992], [10.316, 6.33, 1.614], [6.516, 4.884, 7.208], [5.044, 0.028, 3.313], [10.655, 7.689, 6.178], [9.723, 1.335, 1.834], [9.772, 2.937, 9.761], [11.094, 0.707, 4.905], [9.498, 1.441, 7.29], [2.518, 5.27, 9.44], [9.868, 10.506, 0.418], [0.537, 2.295, 10.92], [1.209, 3.2, 7.725], [9.349, 4.382, 3.171], [3.629, 1.949, 3.628], [5.798, 1.865, 4.584], [10.72, 3.38, 5.627], [1.054, 8.319, 3.45], [8.231, 6.862, 3.273], [7.428, 7.12, 8.361], [7.311, 4.926, 9.812], [5.046, 6.148, 9.054], [1.484, 4.939, 1.386], [1.32, 1.668, 3.349], [8.602, 2.31, 4.892], [8.154, 8.573, 5.411], [7.612, 1.969, 8.714], [5.837, 0.978, 11.199], [0.09, 4.654, 10.268], [3.719, 5.384, 0.224], [0.861, 10.65, 3.247], [6.089, 6.762, 0.174], [6.113, 8.867, 3.382], [9.258, 5.472, 6.068], [9.672, 9.957, 6.953], [7.975, 5.191, 1.212], [7.196, 4.176, 4.806], [4.323, 10.55, 9.947], [3.056, 6.85, 2.386], [2.587, 0.862, 10.117], [6.843, 9.834, 10.371], [7.582, 2.704, 0.169], [3.469, 8.007, 10.707], [2.062, 9.865, 10.266], [1.788, 8.676, 0.976], [8.862, 11.19, 8.911], [1.96, 3.964, 5.181]], "Si": [[7.444, 6.005, 11.217], [10.353, 6.288, 6.879], [6.476, 5.798, 8.508], [9.675, 8.89, 5.658], [7.156, 2.622, 4.168], [9.006, 5.828, 2.386], [5.007, 9.78, 2.715], [2.957, 5.374, 1.766], [8.804, 7.411, 9.147], [0.862, 3.873, 6.306], [2.091, 2.0, 11.12], [5.563, 10.611, 10.968], [2.343, 8.301, 2.448], [6.046, 5.091, 5.635]]}}, "run_times": ["melt and quench on the learned potential PET-MAD-S 1.6, 6 runs (97 to 102 atoms): 2,773 to 7,782 s each on 4 vCPUs (AMD EPYC, Intel Xeon).", "r²SCAN+rVV10 relaxation in VASP, 6 runs (97 to 102 atoms): 189 to 561 s each on 16 vCPUs (AMD EPYC, Intel Xeon).", "r²SCAN response to a field in VASP, 4 runs (97 to 102 atoms): 682 to 1,492 s each on 16 vCPUs (AMD EPYC, Intel Xeon).", "r²SCAN response to a field in VASP (again, by damped steps, as the Born charges had missed their sum rule), 3 runs (97 to 102 atoms): 1,455 to 2,037 s each on 16 vCPUs (AMD EPYC, Intel Xeon).", "r²SCAN+rVV10 force constants in VASP, 4 runs (97 to 102 atoms): 389 to 503 s each on 16 vCPUs (AMD EPYC, Intel Xeon).", "r²SCAN+rVV10 elastic constants in VASP, 6 runs (97 to 102 atoms): 783 to 1,058 s each on 16 vCPUs (AMD EPYC, Intel Xeon).", "HSE06 levels in VASP, 4 runs (97 to 102 atoms): 100 to 159 s each on 16 vCPUs (AMD EPYC, Intel Xeon).", "r²SCAN optical spectrum in VASP, 4 runs (97 to 102 atoms): 415 to 799 s each on 16 vCPUs (AMD EPYC, Intel Xeon)."]}